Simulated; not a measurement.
{"formula": "CuCrO2", "space_group": "R-3m", "property": "the elastic constants, and the bulk, shear and Young's moduli", "method": {"name": "small strains, starting from the crystal as relaxed in revPBE+D3", "program": "our DFT code", "run_in": "revPBE+D3", "as_run": ["Our DFT code strained the relaxed crystal, in revPBE+D3."], "by_quantity": ["bulk modulus: revPBE+D3, Hill's mean"], "in_general": "The cell is strained slightly along each independent direction, its atoms are relaxed, and the elastic constants are read from the stresses, in the ground state's own method and magnetic order. The moduli are Hill's means for a dense polycrystal at 0 K. They say how a perfect crystal gives at first, and nothing of when it yields or breaks. Our DFT code, VASP or ABINIT gives the forces and stresses, and our own scripts fit the constants to them. Outside our DFT code they also relax the atoms, and they correct VASP's stress for its cutoff."}, "notes": ["Our DFT code strained the relaxed crystal, in revPBE+D3."], "values": {"bulk_modulus_in_GPa": 152, "shear_modulus_in_GPa": 50, "Young's_modulus_in_GPa": 136}, "structure": {"cell": {"a": 2.918, "c": 17.415}, "sites": [["Cu", "3a", 0, 0, 0], ["Cr", "3b", 0, 0, 0.5], ["O", "6c", 0, 0, 0.1065]], "relaxed_in": "revPBE+D3", "starting_structure": "a measured one from the Crystallography Open Database"}, "notes_on_the_results": {"notes": ["Elastic constants in GPa (atoms relaxed under strains of about 1%, x along a and y in the plane of a and b, averaged over magnetic domains): C₁₁ = 191, C₁₂ = 71.4, C₁₃ = 140, C₃₃ = 477, C₄₄ = 28.7, C₁₄ = −4.4.", "A polycrystal, by Hill's mean: bulk modulus 152 GPa, shear modulus 50.2 GPa, Young's modulus 136 GPa, Poisson's ratio 0.35."]}, "run_times": {"this_calculation": ["Our DFT code, revPBE+D3 relaxation in a fixed cell for the elastic constants, 9 runs (16 atoms, 120 k-points, spin-polarised): from 12 s (1 step) to 1.7 min (5 steps) on 16 vCPUs, summing to 7.2 min."]}}